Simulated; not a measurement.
{"property": "hyperfine couplings of a paramagnetic defect, as ESR and ENDOR would see them", "host": "tetragonal SrTiO₃", "formula": "SrTiO3", "defect": "Au on a site of Ti", "symbol": "Au_Ti", "charge": -2, "spin_S": "1/2", "method": "Every coupling is calculated by DFT, and not measured, in the plane-wave PAW program VASP 6.6.1 (a patched build), with the tensors as in Szász, Hornos, Marsman and Gali (Phys. Rev. B 88, 075202). Each is under its method's name: the screened hybrid HSE06; DD-PBE0, an unscreened hybrid with a share of 1/ε∞ = 0.177 of exact exchange (with ε∞ from r²SCAN in our DFT code); the meta-GGA r²SCAN; or the GGA PBEsol. With less exact exchange a trapped carrier tends to spread further. The cell has 130 sites, on r²SCAN's lattice from our DFT code, with the Γ point alone, a cutoff of 400 eV and the PAW files Au, O, Sr_sv_GW and Ti_sv. The starting structure and the spin came from an earlier search over sites, shapes and spins, in r²SCAN and HSE06 in our DFT code. HSE06 relaxed it at that spin, aiming at forces under 0.05 eV/Å. Each method was then made self-consistent at that one structure and spin, from HSE06's orbitals. The contact term includes VASP's perturbative term for the core's polarisation at Au, O and Ti, which VASP finds with a GGA's potential in every method. It leaves out the frozen core's polarisation at Sr. No quadrupole coupling is given for Au, as the field gradient there depends too much on the PAW file or on spin–orbit coupling. The calculation is scalar-relativistic, with no spin–orbit coupling, and so has no g shift and no orbital term. It has no vibrations either. Nuclear spins, moments and abundances are from EasySpin's table, after Stone (IAEA INDC(NDS)-0658 and 0650).", "lab_check": "For transition-metal guests' own nuclei, the method missed its check against 28 measured couplings: HSE06's median error in a coupling's size was 39%, with 8 within 30%. DD-PBE0's was 39%, r²SCAN's 51% and PBEsol's 48%. Even the 16 d³ and d⁵ ions of V to Fe, which have little orbital moment, were all too small in size in HSE06, by 30 to 57%. The 5 d⁷ and d⁸ ions of Co, Ni and Cu, whose orbital term is left out, were all too large, by 15 to 216%. For nuclei other than transition-metal guests' own, the method passed its check against 73 measured couplings of 45 centres: HSE06's median error in a coupling's size was 7%, with 65 within 30%. DD-PBE0's was 7%, r²SCAN's 10% and PBEsol's 19%. HSE06's median error in 16 measured quadrupole couplings' sizes was 8%, and 58 of 71 centres had the point group of their source's model. Signs weren't checked, and many of the measured values were read from abstracts or from others' tables. Another 8 measured centres have no finished calculation.", "known_error": "In tests in HSE06 on a few centres, the largest coupling of the atom with the most spin changed by up to 7% in a cell twice as large (5 centres, in SiC, AlN, Si₃N₄ and HfO₂), by up to 3% with a higher cutoff and finer grids (9 centres), and by under 1% when relaxed further (10). In the first two of those tests, weaker couplings changed by up to 11% and 6%. All of those were at the Γ point. For five more centres in smaller cells of InGaZnO₄, In₂O₃ and ZnO, three of them at a mean-value point, the higher cutoff and finer grids changed none by over 4%. In narrower gaps the spin reaches further, and the errors are larger: for Se⁺ in Si, in PBEsol, 512 sites on a mesh changed the nearest Si's coupling by about 20%, and a weaker one by over a factor of two. Each PAW file was tested on a few small radicals or free ions, against all-electron X2C in PySCF in the same functional, with the coupling's operator by our own code. Each isotope below has VASP's error in a for the worst test with s-like spin, and for the worst with pure p or d spin, whose a comes from polarisation alone, where there was such a test. Those errors are percentages of the all-electron HSE06 value, and a positive one lies on the side away from zero. With p or d spin, much of r²SCAN's and PBEsol's difference from HSE06 in a is this error in the core's treatment, so b and the atoms' spins compare the functionals more fairly. The field gradients weren't tested in that way. Quadrupole couplings of B, Zn, Ga, Ge and In may be somewhat off. Searching 47 defects again, with three times the random moves, found a state that was over 0.1 eV lower at 5 of their 154 stable charges (3%), all in oxides.", "definitions": "Couplings are for H = S·A·I, with the state's whole spin S, and include the sign of the isotope's magnetic moment. The isotropic part a is the contact term. The axial part b is half of the dipolar principal value of largest size, so an axial tensor has a + 2b along its axis and a − b across it. At g = 2, 28.0 MHz splits a line by 1 mT. Vzz is the electric field gradient's principal value of largest size, and η is |Vxx − Vyy|/|Vzz|. In the methods other than HSE06, b and Vzz are from the principal values whose axes lie nearest to HSE06's. An atom's spin is the net spin, in electrons, of all the space that is nearer to it than to any other atom, so a vacancy's is shared among its neighbours. The parts by angular momentum are those within its PAW sphere, which misses much of a diffuse orbital and can take in some of a neighbour's. Places are in Å from the defect's middle. They and the axes are in the Cartesian frame of the primitive cell below. A small v is a vacancy.", "notes": ["In the search this charge was never the lowest, at any Fermi level in the gap, so it would be seen only out of equilibrium, as after light or irradiation.", "Spin lies in the d shell of Au. Except in high-spin d⁵ and octahedral d³, the missing orbital term can change its couplings by up to a factor of three, or even their sign.", "In the search for starts, HSE06's perfect cell of this host gained energy by distorting, so some of the distortion here may be the host's own."], "structure_in_HSE06": {"in_words": "One Au lies on a 6-fold site of Ti, with 6 O at 2.09 to 2.33 Å.", "atoms_as_element_x_y_z_spin": ["Au 0.00 0.00 0.00 0.56", "O 1.44 -1.49 0.34 0.09", "O -1.53 -1.41 -0.21 0.09", "O 1.51 1.47 0.28 0.08", "O -1.44 1.56 -0.22 0.08", "O 0.39 0.26 -2.26 0.00", "O -0.45 0.15 2.28 0.00", "Sr -0.01 2.74 1.97 0.00", "Sr -0.02 -2.75 1.96 0.00", "Sr -0.04 -2.77 -1.96 0.00", "Sr 2.78 0.01 1.97 0.00", "Sr -0.03 2.76 -1.99 0.00", "Sr -2.79 0.02 -1.97 0.00", "Sr 2.81 0.03 -1.96 0.00", "Sr -2.86 0.01 1.95 0.00"]}, "spin_on_all_atoms_by_element": {"HSE06": {"Au": 0.56, "O": 0.35, "Sr": -0.01, "Ti": 0.1}, "DD-PBE0": {"Au": 0.54, "O": 0.36, "Sr": -0.01, "Ti": 0.1}, "r²SCAN": {"Au": 0.52, "O": 0.38, "Sr": -0.01, "Ti": 0.12}, "PBEsol": {"Au": 0.47, "O": 0.41, "Sr": -0.01, "Ti": 0.13}}, "isotopes": {"¹⁹⁷Au": {"I": "3/2", "γ/2π_MHz/T": 0.741, "Q_barn": 0.547, "natural_abundance_percent": 100.0, "tests_on_radicals": {"with pure d spin": {"all_electron_a_in_HSE06_MHz": -179, "VASP's_error_percent": {"HSE06": -9, "PBEsol": 14}}, "with s-like spin": {"all_electron_a_in_HSE06_MHz": 2786, "VASP's_error_percent": {"HSE06": 5, "r²SCAN": 8, "PBEsol": 12}}, "VASP's_error_in_b_in_HSE06_percent": 25}}, "¹⁷O": {"I": "5/2", "γ/2π_MHz/T": -5.774, "Q_barn": -0.0256, "natural_abundance_percent": 0.038, "tests_on_radicals": {"with s-like spin": {"all_electron_a_in_HSE06_MHz": -275, "VASP's_error_percent": {"HSE06": 3, "r²SCAN": 15, "PBEsol": 6}}, "with pure p spin": {"all_electron_a_in_HSE06_MHz": -58.8, "VASP's_error_percent": {"HSE06": 5, "r²SCAN": 69, "PBEsol": 19}}, "VASP's_error_in_b_in_HSE06_percent": 2}}, "⁴⁷Ti": {"I": "5/2", "γ/2π_MHz/T": -2.404, "Q_barn": 0.302, "natural_abundance_percent": 7.44, "tests_on_radicals": {"with pure d spin": {"all_electron_a_in_HSE06_MHz": 54.8, "VASP's_error_percent": {"HSE06": 21, "r²SCAN": -7}}, "with s-like spin": {"all_electron_a_in_HSE06_MHz": -40.1, "VASP's_error_percent": {"HSE06": -18, "r²SCAN": 28, "PBEsol": -20}}, "VASP's_error_in_b_in_HSE06_percent": 6}}, "⁸⁷Sr": {"I": "9/2", "γ/2π_MHz/T": -1.851, "Q_barn": 0.305, "natural_abundance_percent": 7.0, "tests_on_radicals": {"with s-like spin": {"all_electron_a_in_HSE06_MHz": -405, "VASP's_error_percent": {"HSE06": -2, "r²SCAN": 24, "PBEsol": -1}}, "VASP's_error_in_b_in_HSE06_percent": 8}}}, "about_the_shells": "No symmetry was imposed on the runs. The approximate point group has those of the crystal's operations that keep the nearby atoms within 0.07 Å (0.2 Å in a flexible network, if its bonds match), and the main spins and their couplings within 15%, in HSE06 or on a mesh if one was run. Spins and tensors are averaged over it, since the supercell and its k-point often have less symmetry than the defect. Where they split like nuclei by more than that, the group found is too low. A shell is the nuclei of one element that lie about as far from the defect's middle and whose principal values match within about 5% of the largest, by symmetry or by chance. Its values are their mean, and its place, neighbours and axis are those of one of them. Only the defect's own atoms, those with the most spin and the most strongly coupled are given, and none that lies nearly as close to the defect's image in the next cell. The values are for one frozen structure, whose spin can be gathered on fewer atoms than ESR finds. A real centre that hops or tunnels between like distortions shows their average, and one on another of the host's sites may differ.", "approximate_point_group": "C1", "shells": [{"nucleus": "¹⁹⁷Au", "count": 1, "role": "the defect's own and the one with the most spin in HSE06", "place_Å": "0.00 0.00 0.00", "neighbours": "6 O at 2.09 to 2.33 Å", "spin_on_each_atom": {"HSE06": 0.562, "DD-PBE0": 0.541, "r²SCAN": 0.515, "PBEsol": 0.471}, "spin_in_its_sphere_in_HSE06": {"s": -0.012, "p": -0.007, "d": 0.579}, "isotropic_a_MHz": {"HSE06": -177, "DD-PBE0": -161, "r²SCAN": -161, "PBEsol": -108}, "core's_part_of_a_in_HSE06_MHz": -102, "axial_b_MHz": {"HSE06": -26.0, "DD-PBE0": -25.1, "r²SCAN": -23.5, "PBEsol": -22.1}, "principal_values_in_HSE06_MHz": [-229, -151, -150], "axis_of_b_in_HSE06": "-0.17 0.02 0.98"}, {"nucleus": "¹⁷O", "count": 4, "place_Å": "-1.53 -1.41 -0.21", "from_the_nearest_atom_with_the_most_spin_Å": 2.1, "neighbours": "1 Ti at 1.84 Å, 1 Au at 2.10 Å and 4 Sr at 2.59 to 2.97 Å", "spin_on_each_atom": {"HSE06": 0.086, "DD-PBE0": 0.087, "r²SCAN": 0.09, "PBEsol": 0.093}, "spin_in_its_sphere_in_HSE06": {"s": 0.009, "p": 0.071}, "isotropic_a_MHz": {"HSE06": -80.0, "DD-PBE0": -76.8, "r²SCAN": -79.3, "PBEsol": -67.6}, "core's_part_of_a_in_HSE06_MHz": 11.0, "axial_b_MHz": {"HSE06": -13.8, "DD-PBE0": -14.0, "r²SCAN": -14.4, "PBEsol": -14.3}, "principal_values_in_HSE06_MHz": [-108, -66.3, -66.2], "axis_of_b_in_HSE06": "0.74 0.66 0.10", "η_in_HSE06": 0.08}, {"nucleus": "⁴⁷Ti", "count": 1, "place_Å": "-2.79 2.75 0.02", "from_the_nearest_atom_with_the_most_spin_Å": 3.92, "neighbours": "6 O at 1.81 to 2.03 Å", "spin_on_each_atom": {"HSE06": 0.024, "DD-PBE0": 0.026, "r²SCAN": 0.028, "PBEsol": 0.029}, "spin_in_its_sphere_in_HSE06": {"s": 0.002, "p": 0.003, "d": 0.025}, "isotropic_a_MHz": {"HSE06": -7.71, "DD-PBE0": -7.81, "r²SCAN": -9.36, "PBEsol": -7.98}, "core's_part_of_a_in_HSE06_MHz": 1.54, "axial_b_MHz": {"HSE06": -1.15, "DD-PBE0": -1.21, "r²SCAN": -1.27, "PBEsol": -1.4}, "principal_values_in_HSE06_MHz": [-10.0, -6.68, -6.45], "axis_of_b_in_HSE06": "0.75 -0.62 -0.23", "quadrupole_coupling_eQVzz/h_MHz": {"HSE06": -20.1, "DD-PBE0": -19.7, "r²SCAN": -19.1, "PBEsol": -18.4}, "η_in_HSE06": 0.2}, {"nucleus": "⁴⁷Ti", "count": 1, "place_Å": "-2.79 -2.74 -0.05", "from_the_nearest_atom_with_the_most_spin_Å": 3.92, "neighbours": "6 O at 1.84 to 2.09 Å", "spin_on_each_atom": {"HSE06": 0.021, "DD-PBE0": 0.022, "r²SCAN": 0.025, "PBEsol": 0.025}, "spin_in_its_sphere_in_HSE06": {"s": 0.002, "p": 0.004, "d": 0.021}, "isotropic_a_MHz": {"HSE06": -6.86, "DD-PBE0": -6.84, "r²SCAN": -7.98, "PBEsol": -6.47}, "core's_part_of_a_in_HSE06_MHz": 1.36, "axial_b_MHz": {"HSE06": -1.41, "DD-PBE0": -1.47, "r²SCAN": -1.55, "PBEsol": -1.67}, "principal_values_in_HSE06_MHz": [-9.68, -5.49, -5.4], "axis_of_b_in_HSE06": "0.67 0.71 -0.20", "quadrupole_coupling_eQVzz/h_MHz": {"HSE06": -27.9, "DD-PBE0": -27.3, "r²SCAN": -26.9, "PBEsol": -25.0}, "η_in_HSE06": 0.44}, {"nucleus": "⁴⁷Ti", "count": 1, "place_Å": "2.72 -2.75 -0.03", "from_the_nearest_atom_with_the_most_spin_Å": 3.87, "neighbours": "6 O at 1.84 to 2.07 Å", "spin_on_each_atom": {"HSE06": 0.027, "DD-PBE0": 0.029, "r²SCAN": 0.033, "PBEsol": 0.035}, "spin_in_its_sphere_in_HSE06": {"s": 0.002, "p": 0.004, "d": 0.028}, "isotropic_a_MHz": {"HSE06": -5.9, "DD-PBE0": -5.87, "r²SCAN": -7.45, "PBEsol": -5.56}, "core's_part_of_a_in_HSE06_MHz": 1.7, "axial_b_MHz": {"HSE06": -1.22, "DD-PBE0": -1.28, "r²SCAN": -1.36, "PBEsol": -1.47}, "principal_values_in_HSE06_MHz": [-8.33, -4.89, -4.48], "axis_of_b_in_HSE06": "0.70 -0.64 -0.32", "quadrupole_coupling_eQVzz/h_MHz": {"HSE06": -27.7, "DD-PBE0": -27.2, "r²SCAN": -26.9, "PBEsol": -25.5}, "η_in_HSE06": 0.11}, {"nucleus": "¹⁷O", "count": 1, "place_Å": "0.39 0.26 -2.26", "from_the_nearest_atom_with_the_most_spin_Å": 2.31, "neighbours": "1 Ti at 1.75 Å, 1 Au at 2.31 Å and 3 Sr at 2.45 to 3.08 Å", "spin_on_each_atom": {"HSE06": -0.005, "DD-PBE0": -0.004, "r²SCAN": -0.004, "PBEsol": -0.002}, "spin_in_its_sphere_in_HSE06": {"s": -0.001, "p": -0.001}, "isotropic_a_MHz": {"HSE06": 7.71, "DD-PBE0": 6.83, "r²SCAN": 7.36, "PBEsol": 3.83}, "core's_part_of_a_in_HSE06_MHz": -0.07, "axial_b_MHz": {"HSE06": -0.32, "DD-PBE0": -0.34, "r²SCAN": -0.41, "PBEsol": -0.4}, "principal_values_in_HSE06_MHz": [8.13, 7.94, 7.07], "axis_of_b_in_HSE06": "-0.48 -0.21 0.85", "quadrupole_coupling_eQVzz/h_MHz": {"HSE06": -1.49, "DD-PBE0": -1.56, "r²SCAN": -1.67, "PBEsol": -1.78}, "η_in_HSE06": 0.6}, {"nucleus": "⁴⁷Ti", "count": 1, "place_Å": "2.75 2.76 -0.05", "from_the_nearest_atom_with_the_most_spin_Å": 3.9, "neighbours": "6 O at 1.82 to 2.07 Å", "spin_on_each_atom": {"HSE06": 0.028, "DD-PBE0": 0.03, "r²SCAN": 0.034, "PBEsol": 0.036}, "spin_in_its_sphere_in_HSE06": {"s": 0.002, "p": 0.003, "d": 0.03}, "isotropic_a_MHz": {"HSE06": -5.47, "DD-PBE0": -5.39, "r²SCAN": -6.71, "PBEsol": -4.94}, "core's_part_of_a_in_HSE06_MHz": 1.83, "axial_b_MHz": {"HSE06": -1.2, "DD-PBE0": -1.26, "r²SCAN": -1.34, "PBEsol": -1.47}, "principal_values_in_HSE06_MHz": [-7.87, -4.43, -4.12], "axis_of_b_in_HSE06": "0.67 0.68 -0.29", "quadrupole_coupling_eQVzz/h_MHz": {"HSE06": -23.2, "DD-PBE0": -22.9, "r²SCAN": -22.5, "PBEsol": -21.6}, "η_in_HSE06": 0.59}, {"nucleus": "⁸⁷Sr", "count": 1, "place_Å": "2.78 0.01 1.97", "from_the_nearest_atom_with_the_most_spin_Å": 3.4, "neighbours": "11 O at 2.55 to 2.91 Å", "spin_on_each_atom": {"HSE06": -0.001, "DD-PBE0": -0.001, "r²SCAN": -0.001, "PBEsol": -0.001}, "spin_in_its_sphere_in_HSE06": {"d": -0.001}, "isotropic_a_MHz": {"HSE06": 0.65, "DD-PBE0": 0.63, "r²SCAN": 1.15, "PBEsol": 0.68}, "axial_b_MHz": {"HSE06": -0.02, "DD-PBE0": -0.02, "r²SCAN": -0.01, "PBEsol": -0.03}, "principal_values_in_HSE06_MHz": [0.69, 0.66, 0.6], "quadrupole_coupling_eQVzz/h_MHz": {"HSE06": -15.1, "DD-PBE0": -14.9, "r²SCAN": -15.1, "PBEsol": -13.9}, "η_in_HSE06": 0.74}], "agreement_between_methods": {"about": "Each is against HSE06. The overlap is 1 − Σ|s − s′|/Σ(|s| + |s′|) over all atoms, and is 1 where their spins are the same. The counts and the mean are over the shells above that have a principal value of 5 MHz or more in HSE06, and the mean is of the changes' sizes, in the principal value whose axis lies nearest to that of HSE06's largest.", "DD-PBE0": {"overlap_of_the_atoms'_spins": 0.98, "shells_with_the_same_sign_of_a": "7 of 7", "same_strongest_shell": true, "mean_change_in_the_largest_principal_value_percent": 4}, "r²SCAN": {"overlap_of_the_atoms'_spins": 0.95, "shells_with_the_same_sign_of_a": "7 of 7", "same_strongest_shell": true, "mean_change_in_the_largest_principal_value_percent": 12}, "PBEsol": {"overlap_of_the_atoms'_spins": 0.91, "shells_with_the_same_sign_of_a": "7 of 7", "same_strongest_shell": true, "mean_change_in_the_largest_principal_value_percent": 14}}, "host_crystal": {"space_group": "I4/mcm", "primitive_cell_Å": ["-5.5178 0.0000 0.0000", "0.0000 -5.5178 0.0000", "2.7589 2.7589 3.9129"], "supercell_matrix": [[-2, 1, 0], [-1, -1, 1], [2, 1, 3]], "nearest_image_Å": 12.3}, "run_times": ["a rough start in PBEsol or PBEsol+U, an HSE06 relaxation, and the couplings in HSE06 and then in the three other methods, in VASP (130 atoms): 7,443 s on 16 vCPUs (AMD EPYC)."]}